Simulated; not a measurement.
{"series": "A film of a tetragonal (P4mm) perovskite-type crystal (001), 17 cation planes thick, ending in BO₂, at the polar bulk's lattice, between Pt(001) electrodes, with Sn in place of all the outermost cations at the top face", "what_changes": "the film", "about": "These values are gathered from the members' own records, and the series may have further members that aren't given here. A pair of members is compared in the methods that have both. The methods disagree on it if two put it in opposite orders, each by more than any stated margin, and it's otherwise too close to tell if one is within that margin. Signs are counted likewise. A percentage is null where the mean size is within the margin. Agreement between methods doesn't show that they're right.", "quantities": [{"quantity": "the electron barrier at the top electrode, with the polarisation pointing towards it, with HSE06's band edges, in eV", "methods_and_checks": ["Each is a shorted, periodic stack at 0 K, relaxed in r²SCAN+rVV10 in VASP from one domain, with interfaces that the learned potential PET-MAD proposed. The other methods are single points on that structure. The electrodes are strained onto the film, by amounts and in cells that can differ between members. An alloy is one ordered arrangement. A stack with an electrode of pure Fe, Co or Ni has collinear spin, and any other has no spin, even if it's magnetic. A barrier is the distance from the Fermi level to the film's band edge, extrapolated to its outermost cations along the straight line of the electrostatic potential at its middle's atoms, whose slope is the field. In a polar (001) fluorite that line is fitted with a tail from each face, which falls to 31% a plane, so its field is the one that the middle would have without the faces' distortions. The values with HSE06's edges are r²SCAN+rVV10's, moved by HSE06's shift of the edge in the film's bulk, so for one bulk their changes are r²SCAN+rVV10's own. These ideal interfaces miss our marks against measured ones, which are rough, oxidised and full of defects. Our 52 barriers with HSE06's edges are a mean of 0.6 eV (28%) off, counting three that we couldn't calculate as wholly wrong, and their changes between electrodes 0.47 eV (94%), with 71% of signs right. In GaN the Fermi level always came out too near the valence band, by up to 1.2 eV. In our own tests, HSE06 in the whole stack differed from its edges alone by a mean of 0.15 eV, and by up to 0.7 (25%). An electrode twice as thick moved two stacks' barriers by up to 0.07 eV (3%), and Quantum ESPRESSO matched VASP's PBEsol barriers to a mean of 0.01 eV (under 1%). Faces of nearly the same energy can have very different barriers, and the search can miss a lower one. Between HfO₂, Hf₀.₅Zr₀.₅O₂ and ZrO₂ on one electrode, beyond the usual shift between those films, 30% of the barriers differed by over 0.25 eV (14% of their mean), and the worst by 2.5 eV, which can reverse the change on switching. So such a difference may come from the face that was found, and not from the film or electrode."], "members": [{"member": "BaTiO₃", "note": "Its cell has 16 Å², with an electrode strained by up to 1%. Polarised downwards: Its polarisation reversed. It has doubts on the k-mesh. ", "HSE06's edges on r²SCAN+rVV10's line-up": 2.03}, {"member": "PbTiO₃", "note": "Its cell has 15 Å², with an electrode strained by up to 1%. It has doubts on the k-mesh and a band edge that may pin a lower method. "}]}, {"quantity": "the electron barrier at the top electrode, with the polarisation pointing towards it, in eV", "methods_and_checks": ["Each is a shorted, periodic stack at 0 K, relaxed in r²SCAN+rVV10 in VASP from one domain, with interfaces that the learned potential PET-MAD proposed. The other methods are single points on that structure. The electrodes are strained onto the film, by amounts and in cells that can differ between members. An alloy is one ordered arrangement. A stack with an electrode of pure Fe, Co or Ni has collinear spin, and any other has no spin, even if it's magnetic. A barrier is the distance from the Fermi level to the film's band edge, extrapolated to its outermost cations along the straight line of the electrostatic potential at its middle's atoms, whose slope is the field. In a polar (001) fluorite that line is fitted with a tail from each face, which falls to 31% a plane, so its field is the one that the middle would have without the faces' distortions. These ideal interfaces miss our marks against measured ones, which are rough, oxidised and full of defects. Our 52 barriers with HSE06's edges are a mean of 0.6 eV (28%) off, counting three that we couldn't calculate as wholly wrong, and their changes between electrodes 0.47 eV (94%), with 71% of signs right. In GaN the Fermi level always came out too near the valence band, by up to 1.2 eV. In our own tests, HSE06 in the whole stack differed from its edges alone by a mean of 0.15 eV, and by up to 0.7 (25%). An electrode twice as thick moved two stacks' barriers by up to 0.07 eV (3%), and Quantum ESPRESSO matched VASP's PBEsol barriers to a mean of 0.01 eV (under 1%). Faces of nearly the same energy can have very different barriers, and the search can miss a lower one. Between HfO₂, Hf₀.₅Zr₀.₅O₂ and ZrO₂ on one electrode, beyond the usual shift between those films, 30% of the barriers differed by over 0.25 eV (14% of their mean), and the worst by 2.5 eV, which can reverse the change on switching. So such a difference may come from the face that was found, and not from the film or electrode."], "members": [{"member": "BaTiO₃", "note": "Its cell has 16 Å², with an electrode strained by up to 1%. Polarised downwards: Its polarisation reversed. It has doubts on the k-mesh. ", "r²SCAN+rVV10": 1.64, "PBEsol": 1.34, "LDA": 1.3, "RPBE": 1.4}, {"member": "PbTiO₃", "note": "Its cell has 15 Å², with an electrode strained by up to 1%. It has doubts on the k-mesh and a band edge that may pin a lower method. ", "r²SCAN+rVV10": 2.5, "PBEsol": 2.13, "LDA": 2.08, "RPBE": 2.21}], "agreement": {"margin": 0.05, "all methods": {"on_each_member's_sign": {"agree": 2, "disagree": 0}, "on_each_pair's_order": {"agree": 1, "disagree": 0}}, "PBEsol against r²SCAN+rVV10": {"on_each_member's_sign": {"agree": 2, "disagree": 0}, "on_each_pair's_order": {"agree": 1, "disagree": 0}, "mean_difference": -0.335, "mean_absolute_difference_as_percent_of_the_mean_size": 16.2, "mean_absolute_difference_in_changes_between_members_as_percent_of_their_mean_size": 8.1}, "LDA against r²SCAN+rVV10": {"on_each_member's_sign": {"agree": 2, "disagree": 0}, "on_each_pair's_order": {"agree": 1, "disagree": 0}, "mean_difference": -0.38, "mean_absolute_difference_as_percent_of_the_mean_size": 18.4, "mean_absolute_difference_in_changes_between_members_as_percent_of_their_mean_size": 9.3}, "RPBE against r²SCAN+rVV10": {"on_each_member's_sign": {"agree": 2, "disagree": 0}, "on_each_pair's_order": {"agree": 1, "disagree": 0}, "mean_difference": -0.265, "mean_absolute_difference_as_percent_of_the_mean_size": 12.8, "mean_absolute_difference_in_changes_between_members_as_percent_of_their_mean_size": 5.8}}}, {"quantity": "the upward polarisation in the film's middle, as a share of the bulk's at the same strain, after relaxing from the upward state", "methods_and_checks": ["Each is a shorted, periodic stack at 0 K, relaxed in r²SCAN+rVV10 in VASP from one domain, with interfaces that the learned potential PET-MAD proposed. The other methods are single points on that structure. The electrodes are strained onto the film, by amounts and in cells that can differ between members. An alloy is one ordered arrangement. A stack with an electrode of pure Fe, Co or Ni has collinear spin, and any other has no spin, even if it's magnetic. The barriers' changes on switching also miss our mark. Eight are a mean of 0.7 eV (130%) from measured ones, which is worse than guessing no change. SrRuO₃'s screening length on BaTiO₃ is 2.1 and 3.4 times two measured ones. An electrode twice as thick moved two stacks' changes by 0.05 eV (14 and 10%). Faces of nearly the same energy can have very different barriers, and the search can miss a lower one. Between HfO₂, Hf₀.₅Zr₀.₅O₂ and ZrO₂ on one electrode, beyond the usual shift between those films, 30% of the barriers differed by over 0.25 eV (14% of their mean), and the worst by 2.5 eV, which can reverse the change on switching. So such a difference may come from the face that was found, and not from the film or electrode."], "members": [{"member": "BaTiO₃", "note": "Its cell has 16 Å², with an electrode strained by up to 1%. Polarised downwards: Its polarisation reversed. It has doubts on the k-mesh. ", "r²SCAN+rVV10": 1.24}, {"member": "PbTiO₃", "note": "Its cell has 15 Å², with an electrode strained by up to 1%. It has doubts on the k-mesh and a band edge that may pin a lower method. ", "r²SCAN+rVV10": 1.14}]}, {"quantity": "the downward polarisation in the film's middle, as a share of the bulk's at the same strain, after relaxing from the downward state", "methods_and_checks": ["Each is a shorted, periodic stack at 0 K, relaxed in r²SCAN+rVV10 in VASP from one domain, with interfaces that the learned potential PET-MAD proposed. The other methods are single points on that structure. The electrodes are strained onto the film, by amounts and in cells that can differ between members. An alloy is one ordered arrangement. A stack with an electrode of pure Fe, Co or Ni has collinear spin, and any other has no spin, even if it's magnetic. The barriers' changes on switching also miss our mark. Eight are a mean of 0.7 eV (130%) from measured ones, which is worse than guessing no change. SrRuO₃'s screening length on BaTiO₃ is 2.1 and 3.4 times two measured ones. An electrode twice as thick moved two stacks' changes by 0.05 eV (14 and 10%). Faces of nearly the same energy can have very different barriers, and the search can miss a lower one. Between HfO₂, Hf₀.₅Zr₀.₅O₂ and ZrO₂ on one electrode, beyond the usual shift between those films, 30% of the barriers differed by over 0.25 eV (14% of their mean), and the worst by 2.5 eV, which can reverse the change on switching. So such a difference may come from the face that was found, and not from the film or electrode."], "members": [{"member": "BaTiO₃", "note": "Its cell has 16 Å², with an electrode strained by up to 1%. Polarised downwards: Its polarisation reversed. It has doubts on the k-mesh. ", "r²SCAN+rVV10": -1.23}, {"member": "PbTiO₃", "note": "Its cell has 15 Å², with an electrode strained by up to 1%. It has doubts on the k-mesh and a band edge that may pin a lower method. ", "r²SCAN+rVV10": 0.99}]}]}